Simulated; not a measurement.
{"formula": "TlMgRuF6", "space_group": "Cm", "property": "orbital make-up of the electronic states", "method": {"name": "r²SCAN, with Löwdin's projections of the states", "program": "our DFT code", "known_error": "In our tests on 61 crystals, our DFT code and VASP agreed within 0.05 eV on a centre and 1 point on a share nine times in ten, but another choice of orbitals often changes a share by 10 to 60% of itself, and typically moves a centre by 0.1 eV, or by 0.3 for an early metal's d and 0.7 for a metal's p."}, "notes": ["Our DFT code projects the states on free atoms' orbitals, made orthogonal by Löwdin's method, and our own script averages over energy, so counts and shares are approximate.", "A shell's centre is the mean energy of the middle 80% of its filled states, over all its element's atoms, and its marks are the means around their 10% and 90% points. Its count includes its share of the bonds, so a formally empty shell has one too.", "What a shell has below the lowest energy that is counted, as in the 2s bands of N, O and F, is left out, so its count can be short.", "Energies are from the valence-band top, and states are counted down to −12 eV, or −17 for Tl 6s. A shell may have gaps between its marks, so its centre is a mean and needn't be a level. Weight in a distant band can pull a mark far out, and the centre too.", "The shares of the highest filled and the lowest empty state are means over any states that are degenerate with them. Those within 0.3 eV can differ, since a flatter band nearby can outweigh that state.", "The rest of the states lies in shells that aren't named, such as most elements' outer s, or in no orbital, as between the atoms. Most metals' empty p shells aren't projected on, so their neighbours' counts and shares take in part of that weight.", "These states are calculated without spin–orbit coupling, which would split Tl 6p.", "The remaining notes are on the crystal's structure and ground state.", "The magnetic orders were compared without spin–orbit coupling, which is strong on Ru, and can change which is lowest.", "r²SCAN can choose the wrong magnetic order, or give one to a crystal that really has none."], "caution": "The crystal's structure or ground state is in some doubt; see the notes after the results.", "structure": {"cell": {"a": 12.689, "b": 7.314, "c": 7.341, "beta": 124.93}, "sites": [["Tl", "2a", 0, 0, 0], ["Tl", "2a", 0.1469, 0, 0.6513], ["Mg", "4b", 0.3222, 0.25, 0.4031], ["Ru", "2a", 0.5723, 0, 0.4066], ["Ru", "2a", 0.5719, 0, 0.9062], ["F", "2a", 0.2604, 0, 0.3618], ["F", "2a", 0.4926, 0, 0.0727], ["F", "2a", 0.6516, 0, 0.74], ["F", "2a", 0.884, 0, 0.4626], ["F", "4b", 0.1862, 0.2909, 0.087], ["F", "4b", 0.1989, 0.3047, 0.4838], ["F", "4b", 0.4496, 0.1981, 0.3347], ["F", "4b", 0.4547, 0.2066, 0.7239]], "relaxed_in": "r²SCAN", "starting_structure": "a calculated one from the Alexandria database"}, "values": {"filled_shells": {"Tl 6s": {"electrons_per_atom": 1.9, "centre_eV": -4.44, "lower_mark_eV": -6.8, "upper_mark_eV": -3.2}, "Tl 6p": {"electrons_per_atom": 0.4, "centre_eV": -5.15, "lower_mark_eV": -6.8, "upper_mark_eV": -2.1}, "Ru 4d": {"electrons_per_atom": 6.0, "centre_eV": -2.37, "lower_mark_eV": -7.3, "upper_mark_eV": -0.1}, "F 2p": {"electrons_per_atom": 5.7, "centre_eV": -5.39, "lower_mark_eV": -7.2, "upper_mark_eV": -3.9}}, "shares_within_0.3_eV_of_the_valence_band_top_percent": {"Ru 4d": 82, "F 2p": 16, "Tl 6p": 1, "the rest": 1}, "shares_within_0.3_eV_of_the_conduction_band_bottom_percent": {"Ru 4d": 83, "F 2p": 15, "Tl 6p": 1, "the rest": 1}, "shares_of_the_highest_filled_state_percent": {"Ru 4d": 80, "F 2p": 16, "Tl 6p": 2, "the rest": 1}, "shares_of_the_lowest_empty_state_percent": {"Ru 4d": 82, "F 2p": 14, "Tl 6p": 3, "the rest": 1}}, "ground_state": {"method": "r²SCAN", "program": "our DFT code", "energy_above_hull_meV_per_atom": 41, "magnetic_order": "antiferromagnetic", "kind_of_order_is_decided_in_this_method": false}, "notes_on_the_results": {"notes": ["The remaining notes are on the crystal's structure and ground state.", "The crystal's relaxation began in space group Imma with 18 atoms in the primitive cell, and didn't keep that symmetry.", "The magnetic order is undecided, since a start with parallel spins from this structure ends lower.", "Relaxed from the crystal's structure, a start with parallel spins ends as low or lower, so the magnetic order is in doubt.", "Without a U, the gap in r²SCAN of a compound with moments on an open d shell can be several times too narrow."]}, "run_times": {"this_property": ["Our DFT code, r²SCAN single point with density of states (36 atoms, 5×5×5 k-mesh, 10×10×10 k-mesh for the density of states, spin-polarised): 25 min on 16 vCPUs (Intel Xeon)."]}}